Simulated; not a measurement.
{"formula": "Be2TeSe", "space_group": "P-4m2", "property": "Seebeck coefficient against doping and temperature", "of": {"carriers": "holes"}, "method": {"name": "Boltzmann equation at a constant relaxation time, on HSE06's bands with spin–orbit coupling, as our own script fitted them to its levels and r²SCAN's", "program": "The DFT code and BoltzTraP2 26.3.1", "known_error": "In our only tests with gaps over 1 eV in r²SCAN, on three oxides and TiCoSb, whose gaps reach 2.2 eV, it fell short of all 14 measured coefficients, typically by a third."}, "notes": ["BoltzTraP2 interpolated the bands from 174 k-points that symmetry leaves distinct, and misses further points near the edges by about 1 meV.", "Each mass is that of one parabolic band with as many holes and the same conductivity or Seebeck coefficient.", "The values without an axis are for grains of all orientations side by side.", "While one sign of carrier conducts, the coefficient depends on how the relaxation time changes with energy, and not on its length. The second set of values has scattering in proportion to the density of states, which in doped crystals missed measurements by more, nearly always falling short, and sometimes had the wrong sign.", "Doping only moves the Fermi level in the static crystal's bands, which is crude at 10²¹ per cm³. Phonon drag and polarons are left out, and whether the crystal can be so doped or so heated isn't calculated.", "The remaining notes are on the crystal's structure and ground state.", "The gap in r²SCAN is typically 20 to 30% too narrow, by our tests.", "With spin–orbit coupling a gap in r²SCAN is usually too narrow, so it needn't be nearer the real one than the gap without."], "structure": {"cell": {"a": 3.834, "c": 5.407}, "sites": [["Be", "2g", 0, 0.5, 0.2705], ["Te", "1a", 0, 0, 0], ["Se", "1c", 0.5, 0.5, 0.5]], "relaxed_in": "r²SCAN", "starting_structure": "a calculated one from the Open Quantum Materials Database"}, "values": {"net_doping_per_cm3": [1e+18, 1e+19, 1e+20, 1e+21], "seebeck_coefficient_microvolt_per_K": {"300 K": [366, 188, 90, 32], "600 K": [505, 315, 164, 65], "900 K": [593, 398, 223, 97]}, "seebeck_coefficient_with_scattering_by_density_of_states_microvolt_per_K": {"300 K": [287, 112, 29, 10], "600 K": [398, 209, 74, 22], "900 K": [475, 282, 120, 35]}, "seebeck_coefficient_by_axis_microvolt_per_K": {"a": {"300 K": [362, 185, 88, 33], "600 K": [502, 312, 163, 66], "900 K": [592, 397, 223, 100]}, "c": {"300 K": [374, 196, 94, 30], "600 K": [514, 323, 167, 61], "900 K": [597, 401, 223, 89]}}, "conductivity_over_relaxation_time_1e18_per_ohm_m_s": {"300 K": [0.071, 0.66, 5.3, 46], "600 K": [0.058, 0.57, 5.2, 45], "900 K": [0.053, 0.53, 5.0, 44]}, "conductivity_over_relaxation_time_by_axis_1e18_per_ohm_m_s": {"a": {"300 K": [0.079, 0.72, 5.6, 49], "600 K": [0.063, 0.62, 5.5, 48], "900 K": [0.057, 0.56, 5.3, 47]}, "c": {"300 K": [0.055, 0.52, 4.6, 39], "600 K": [0.049, 0.48, 4.6, 39], "900 K": [0.046, 0.45, 4.4, 37]}}, "fermi_level_below_the_valence_band_top_eV": {"300 K": [-0.04, 0.03, 0.16, 0.45], "600 K": [-0.16, -0.03, 0.13, 0.44], "900 K": [-0.3, -0.12, 0.09, 0.42]}, "conductivity_mass_in_electron_masses": {"300 K": [0.4, 0.43, 0.54, 0.62], "600 K": [0.48, 0.49, 0.54, 0.63], "900 K": [0.53, 0.54, 0.56, 0.64]}, "seebeck_mass_in_electron_masses": {"300 K": [0.37, 0.4, 0.68, 1.1], "600 K": [0.55, 0.57, 0.75, 1.1], "900 K": [0.72, 0.74, 0.84, 1.2]}, "highest_power_factor_over_relaxation_time_1e10_W_per_m_K2_s": {"300 K": 5.4, "600 K": 19, "900 K": 41}, "doping_at_that_power_factor_per_cm3": {"300 K": 3e+20, "600 K": 6e+20, "900 K": 1e+21}, "seebeck_coefficient_at_that_power_factor_microvolt_per_K": {"300 K": 59, "600 K": 84, "900 K": 97}, "with_a_coefficient_of_at_least_100_microvolt_per_K": {"highest_power_factor_over_relaxation_time_1e10_W_per_m_K2_s": {"300 K": 3.6, "600 K": 19, "900 K": 41}, "doping_at_that_power_factor_per_cm3": {"300 K": 7e+19, "600 K": 4e+20, "900 K": 9e+20}, "seebeck_coefficient_at_that_power_factor_microvolt_per_K": {"300 K": 101, "600 K": 100, "900 K": 100}}, "gap_of_these_bands_eV": 2.36}, "ground_state": {"method": "r²SCAN", "program": "dft", "energy_above_hull_meV_per_atom": 42, "magnetic_order": "none"}, "notes_on_the_results": {"notes": ["The bands are r²SCAN's, corrected by a fit to HSE06's own levels at 63 k-points. Near the edges the fit misses a point that is left out of it by about 1 meV, on average.", "The bands have a gap of 2.36 eV, against a gap of 2.04 eV in r²SCAN with spin–orbit coupling.", "Within 0.3 eV of their top, the valence bands have maxima at Γ (one valley) and at Γ (one valley, 0.16 eV lower).", "The highest power factor is sought among the dopings of 10¹⁷ to 10²¹ per cm³ that give the coefficient the carriers' own sign, and leave the Fermi level within 0.5 eV of the gap. At 900 K it is still rising at one of those limits. At 300, 600 and 900 K its coefficient is under 100 μV/K in size, so the carriers' own conduction of heat would leave a poor thermoelectric."]}, "run_times": {"this_property": ["r²SCAN+SOC single point with band energies, 4 runs (4 atoms, 108 k-points): from 12 s (bands at 15 k-points) to 21 s (bands at 103 k-points) on 4 vCPUs (AMD EPYC), summing to 67 s.", "Gaussian-process model of a hybrid's correction to the bands, 3 runs: 2 s each on 4 vCPUs (AMD EPYC), summing to 6 s.", "HSE06+SOC single point with band energies, 2 runs (4 atoms, 64 k-points, light settings): 27 s (bands at 28 k-points) and 28 s (bands at 20 k-points) on 16 vCPUs (AMD EPYC).", "BoltzTraP2, band interpolation and Boltzmann transport (4 atoms, 10 bands, 174 irreducible k-points): 7 s on 4 vCPUs (Intel Xeon).", "BoltzTraP2, band interpolation and search for valleys (4 atoms, 10 bands, 174 irreducible k-points): 4 s on 4 vCPUs (Intel Xeon).", "Together these used 20 vCPU-minutes."]}}